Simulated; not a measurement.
{"material": "amorphous HfAl₂O₅", "defect": "Cl in place of O", "method": "These results are calculated by density functional theory, in the hybrid HSE06 unless a key names another functional. The film is modelled by 6 periodic cells, with no surface, which were chosen from 8 for a low energy and a wide gap. First the learned potential PET-MAD-S 1.6 quenched them from the melt at about 70 K/ps, with springs to keep hot anions from pairing. r²SCAN then aged each by keeping whichever of over 100 local disturbances lowered it, and r²SCAN+rVV10 relaxed it to zero stress. Plain r²SCAN then relaxed its atoms once more. Each site is a random O atom of a cell. The film only relaxes about the defect, and isn't melted or annealed with it, so an impurity that was there during growth may be bonded otherwise. Our plane-wave PAW DFT code relaxed each charge at fixed volume and spin, first in r²SCAN (500 eV) from distorted starts and from the neighbouring charges' structures, and then in HSE06 (450 eV) from the best of those, at the k-point (¼, ¼, ¼), with Γ too for the band edges. Spin–orbit coupling and zero-point motion are left out. Charged cells have Kumagai and Oba's correction, and vertical levels that of Gake et al., both in our own code, with the film's dielectric constants from perturbation theory in r²SCAN, at Γ in one to three of its cells.", "known_error": "In our tests, mostly on vacancies, H and main-group guests in oxides and nitrides, a site's thermodynamic level in HSE06 moved by 0.05 eV in VASP at the same structures (root mean square), by 0.2 in a cell four times as large, and by 0.2 with 60% more starts, which moved a mean of six sites by 0.1. Most hardly moved, and a few by 1 eV or more. Those starts moved HSE06's vertical levels by 0.4 eV, and formation energies in both HSE06 and r²SCAN by 0.2, apart from two sites in Si₃N₄. Where we compared them, HSE06's gaps of such cells lay from about 1.5 eV under measured ones (SiO₂ and AlN) to about 1 over (Nb₂O₅), so whether a level near an edge is in a real film's gap isn't settled.", "check_against_measurements": "In HSE06, eleven vertical levels in amorphous oxides were 0.9 eV from measured absorption, photoemission and detrapping energies (root mean square), which misses our bar of 0.6, though an absorption also has the attraction that these leave out. The error in a change was 1.2 eV, against 2.1 for predicting none. HSE06's thermodynamic levels in two silicate glasses failed against redox potentials in melts: under 80% of pairs were in order, and changes were worse than predicting none. A melt compensates each charge and these cells don't, and the errors follow the defect's charge, by about 1 eV for each unit.", "definitions": "A level is the Fermi level at which two relaxed charges are equal in energy, whatever barrier lies between them. A vertical level keeps the atoms of its first charge, and has no attraction between electron and hole. Each method's edges are its own highest filled and lowest empty levels of the same cell with nothing added. They can be tail states, and they and the film's own traps can lie on the miscoordinated atoms that a fast quench leaves. U is the level at which a charge gains an electron less that at which it loses one. It is given only at sites where every carrier is on or beside the defect, so its mean needn't be the difference of the mean levels. A carrier counts as spread if under about half of it lies in a sphere of 15 atoms' volume. So small a cell can't hold a shallow, hydrogen-like state. A state with no unpaired electron is spin-restricted. Each method has its own state of each charge, which is the lowest that it found, except that one with a spread carrier has to be 0.7 eV lower to count, and one with a carrier trapped elsewhere 0.5 eV. Charges that weren't tried can be lower, as the film itself can trap further carriers. A bond is any contact within 0.45 Å of the covalent radii's sum that no third atom bridges at over 80°. Formation energies have the Fermi level at the method's own valence edge, and exchange atoms with Cl₂ molecules and O₂ molecules. They leave out what the glass itself gained, where undoing the defect shows a gain. An atom's spin or share is that in its Voronoi cell.", "charges_tried": ["+1", "0", "−1"], "site": "6 of 6", "place_angstrom": [10.29, 5.37, 1.04], "bonds_of_the_O_that_was_there_in_r2scan": "Al at 1.78, Al at 1.79, Al at 1.80 Å", "the_host_cells_atoms_by_number_of_bonds_in_r2scan": {"Al": {"4": 12, "5": 16}, "Hf": {"5": 1, "6": 6, "7": 6, "8": 1}, "O": {"2": 1, "3": 59, "4": 10}}, "structure_before_relaxing_made_from_the_r2scan_host": {"lattice_angstrom": [[10.791, 0.1, -0.042], [0.098, 10.955, 0.252], [-0.041, 0.252, 10.757]], "positions_angstrom": {"Al1": [6.26, 1.24, 0.0], "Al2": [2.2, 8.17, 2.0], "Al3": [8.25, 2.68, 8.55], "Al4": [1.73, 4.39, 8.65], "Al5": [5.03, 7.85, 1.93], "Al6": [6.22, 3.87, 6.17], "Al7": [8.32, 8.06, 10.44], "Al8": [5.21, 2.36, 2.54], "Al9": [2.79, 6.66, 9.93], "Al10": [5.79, 10.55, 2.61], "Al11": [7.37, 8.32, 4.0], "Al12": [9.44, 3.88, 0.47], "Al13": [7.8, 1.38, 5.52], "Al14": [8.97, 5.98, 2.09], "Al15": [10.79, 7.15, 8.44], "Al16": [3.87, 10.4, 11.01], "Al17": [1.21, 5.73, 1.28], "Al18": [8.58, 11.52, 2.58], "Al19": [5.78, 8.23, 9.68], "Al20": [8.44, 5.61, 4.8], "Al21": [10.71, 4.69, 6.47], "Al22": [3.26, 4.06, 3.18], "Al23": [4.01, 8.1, 4.74], "Al24": [6.09, 8.08, 6.47], "Al25": [4.8, 5.66, 8.22], "Al26": [1.66, 9.48, 9.8], "Al27": [0.92, 7.46, 5.62], "Al28": [5.47, 5.59, 3.84], "Hf29": [10.23, 8.89, 2.64], "Hf30": [9.37, 9.44, 5.95], "Hf31": [7.17, 10.64, 8.34], "Hf32": [10.33, 0.57, 7.71], "Hf33": [10.05, 2.88, 3.55], "Hf34": [2.32, 0.38, 2.7], "Hf35": [3.43, 1.25, 8.37], "Hf36": [2.83, 5.14, 5.9], "Hf37": [5.97, 4.76, 0.58], "Hf38": [10.67, 1.09, 0.13], "Hf39": [4.91, 0.54, 5.57], "Hf40": [1.71, 1.91, 5.59], "Hf41": [2.41, 3.09, 0.57], "Hf42": [7.77, 5.65, 8.47], "O43": [0.86, 5.72, 5.5], "O44": [2.72, 6.77, 0.94], "O45": [7.21, 1.45, 9.35], "O46": [5.57, 7.2, 4.8], "O47": [9.09, 5.53, 6.43], "O48": [10.81, 8.14, 6.98], "O49": [5.6, 0.9, 3.52], "O50": [2.68, 7.49, 5.71], "O51": [5.9, 4.79, 9.34], "O52": [7.29, 10.73, 6.12], "O53": [8.58, 4.13, 9.64], "O54": [1.34, 9.62, 2.91], "O55": [8.56, 1.6, 7.09], "O56": [5.67, 6.25, 2.12], "O57": [6.11, 2.66, 1.03], "O58": [10.48, 11.08, 5.95], "O59": [9.45, 4.78, 3.56], "O60": [13.15, 9.38, 0.61], "O61": [-0.23, 8.3, 4.61], "O62": [5.24, 0.49, 7.6], "O63": [3.12, 10.33, 9.27], "O64": [6.23, 6.52, 7.42], "O65": [3.43, 2.3, 2.33], "O66": [1.74, 5.21, 10.32], "O67": [4.63, 0.95, 10.21], "O68": [6.18, 8.89, 2.85], "O69": [10.48, 3.11, 5.49], "O70": [4.88, 9.38, 5.66], "O71": [2.99, 0.43, 4.6], "O72": [7.94, 4.74, 1.31], "O73": [0.72, 7.22, 2.28], "O74": [6.04, 8.93, 8.05], "O75": [3.65, 8.19, 3.02], "O76": [0.9, 1.64, 3.52], "O77": [6.84, 4.92, 4.86], "O78": [8.54, 1.55, 3.9], "O79": [2.66, 2.94, 9.29], "O80": [6.27, 2.23, 5.59], "O81": [9.27, 2.2, 1.54], "O82": [0.21, 5.32, 8.19], "O83": [8.55, 9.76, 3.69], "O84": [9.18, 7.19, 9.13], "O85": [7.08, 11.22, 1.61], "O86": [5.12, 3.91, 3.25], "O87": [3.62, 1.88, 6.47], "O88": [7.38, 3.86, 7.48], "O89": [9.89, 10.69, 1.68], "O90": [5.02, 8.71, 0.38], "O91": [1.57, 3.71, 6.96], "O92": [3.66, 5.63, 4.08], "O93": [1.4, 7.78, 9.37], "O94": [8.26, 6.88, 3.54], "O95": [2.59, 3.49, 4.71], "O96": [9.1, 9.95, 7.92], "O97": [0.3, 10.55, 9.79], "O98": [7.71, 8.2, 5.74], "O99": [4.42, 7.06, 9.39], "O100": [9.05, 7.74, 1.29], "O101": [0.27, 3.23, 10.95], "O102": [1.8, 1.01, 0.75], "O103": [1.81, 4.34, 2.19], "O104": [6.94, 6.92, 10.24], "O105": [2.96, 5.63, 8.12], "O106": [7.37, 9.47, 10.03], "O107": [9.83, 1.94, 9.12], "O108": [1.49, 0.99, 7.46], "O109": [4.17, 10.64, 2.01], "O110": [4.07, 4.28, 0.65], "O111": [4.7, 4.6, 6.67], "Cl112": [10.29, 5.37, 1.04]}}, "gap_in_hse06_ev": 5.51, "gap_in_r2scan_ev": 4.44, "levels": [{"charges": "+1/0", "above_valence_edge_in_hse06_ev": 4.67, "below_conduction_edge_in_hse06_ev": 0.84, "above_valence_edge_in_r2scan_ev": 3.85, "notes_on_hse06": ["Here a carrier lies mainly on the film's atoms beyond the defect's first neighbours at charge 0, in a trap that the film has anyway or that the defect made."]}, {"charges": "0/−1", "above_valence_edge_in_hse06_ev": 4.62, "below_conduction_edge_in_hse06_ev": 0.89, "above_valence_edge_in_r2scan_ev": 3.79, "notes_on_hse06": ["Here a carrier lies mainly on the film's atoms beyond the defect's first neighbours at charge 0, in a trap that the film has anyway or that the defect made."]}, {"charges": "+1/−1", "above_valence_edge_in_hse06_ev": 4.65, "below_conduction_edge_in_hse06_ev": 0.86, "above_valence_edge_in_r2scan_ev": 3.82}], "states_in_hse06": [{"charge": "+1", "unpaired_electrons": 0, "lowest_of_the_charges_tried_at_fermi_levels": "below 4.65 eV", "formation_energy_in_hse06_ev": 1.07, "formation_energy_in_r2scan_ev": 1.89, "correction_included_in_hse06_ev": 0.28, "bonds_of_the_added_Cl": "Al at 2.24, Al at 2.29, Al at 2.31 Å", "unpaired_electrons_tried_in_either_method": [0], "starts": {"HSE06": 1, "r²SCAN": 8}, "largest_force_ev_per_angstrom": 0.024, "relaxed_positions_of_atoms_that_moved_over_0.15_angstrom": {"Al12": [9.23, 3.61, 0.49], "Al14": [8.75, 6.0, 2.16], "Al17": [1.58, 5.83, 1.32], "O44": [2.95, 6.88, 0.91], "O66": [1.91, 5.24, 10.34], "O81": [9.14, 2.08, 1.51], "O101": [0.18, 3.21, 11.14], "O110": [4.05, 4.25, 0.86], "Cl112": [10.3, 5.64, 0.48]}}, {"charge": "0", "unpaired_electrons": 1, "carriers": "some trapped elsewhere in the film", "formation_energy_in_hse06_ev": 5.75, "formation_energy_in_r2scan_ev": 5.74, "bonds_of_the_added_Cl": "Al at 2.27, Al at 2.28, Al at 2.29 Å", "atoms_with_most_spin": [{"atom": "Hf33", "spin": 0.43, "from_the_added_atom_angstrom": 4.4, "bonds": "O at 2.00, O at 2.02, O at 2.05, O at 2.05, O at 2.85 Å"}, {"atom": "Al13", "spin": 0.19, "from_the_added_atom_angstrom": 6.9, "bonds": "O at 1.78, O at 1.79, O at 1.82, O at 1.83 Å"}], "other_minima": [{"uncorrected_energy_over_this_in_hse06_ev": 0.06, "unpaired_electrons": 1}], "unpaired_electrons_tried_in_either_method": [1], "starts": {"HSE06": 3, "r²SCAN": 13}, "largest_force_ev_per_angstrom": 0.03, "relaxed_positions_of_atoms_that_moved_over_0.15_angstrom": {"Al2": [2.23, 8.37, 2.02], "Al5": [4.89, 7.73, 1.83], "Al9": [2.89, 6.77, 9.83], "Al12": [9.25, 3.58, 0.48], "Al14": [8.76, 5.93, 2.19], "Al17": [1.65, 5.87, 1.31], "Al18": [8.49, 11.41, 2.39], "Hf33": [9.86, 2.77, 3.85], "O44": [3.07, 6.93, 0.93], "O55": [8.43, 1.52, 7.13], "O58": [10.3, 11.16, 5.86], "O66": [1.93, 5.3, 10.37], "O69": [10.64, 3.14, 5.66], "O73": [0.86, 7.26, 2.16], "O78": [8.38, 1.35, 3.68], "O81": [9.05, 1.96, 1.24], "O83": [8.53, 9.6, 3.65], "O85": [6.96, 11.08, 1.54], "O89": [9.86, 10.56, 1.6], "O91": [1.71, 3.79, 7.0], "O94": [8.18, 6.78, 3.63], "O101": [0.19, 3.21, 11.08], "Cl112": [10.32, 5.6, 0.57]}}, {"charge": "−1", "unpaired_electrons": 0, "carriers": "on or beside the defect", "lowest_of_the_charges_tried_at_fermi_levels": "above 4.65 eV", "formation_energy_in_hse06_ev": 10.37, "formation_energy_in_r2scan_ev": 9.53, "correction_included_in_hse06_ev": -0.01, "bonds_of_the_added_Cl": "Al at 2.27, Al at 2.41, Al at 2.47 Å", "other_minima": [{"uncorrected_energy_over_this_in_hse06_ev": 0.74, "unpaired_electrons": 2, "carriers": "some trapped elsewhere in the film"}], "unpaired_electrons_tried_in_either_method": [0, 2], "starts": {"HSE06": 2, "r²SCAN": 19}, "largest_force_ev_per_angstrom": 0.043, "relaxed_positions_of_atoms_that_moved_over_0.15_angstrom": {"Al9": [2.84, 6.76, 9.81], "Al11": [7.61, 8.27, 3.71], "Al12": [9.25, 3.59, 0.7], "Al14": [8.93, 5.2, 2.61], "Al17": [1.51, 5.83, 1.28], "Al20": [8.3, 5.93, 5.15], "Hf29": [10.37, 8.91, 2.59], "Hf33": [10.03, 2.88, 3.71], "Hf37": [5.9, 4.67, 0.68], "O44": [2.94, 6.88, 0.87], "O46": [5.34, 7.08, 5.0], "O47": [9.06, 5.64, 6.73], "O51": [5.76, 4.83, 9.45], "O52": [7.38, 10.6, 6.02], "O53": [8.47, 4.08, 9.76], "O54": [1.51, 9.57, 3.04], "O57": [5.99, 2.56, 1.03], "O59": [9.27, 4.68, 4.29], "O66": [1.9, 5.25, 10.34], "O69": [10.57, 3.05, 5.71], "O72": [7.77, 4.56, 1.47], "O73": [0.9, 7.22, 2.26], "O74": [6.16, 8.89, 7.92], "O77": [6.79, 5.02, 4.97], "O81": [8.91, 1.85, 1.04], "O84": [9.13, 7.31, 9.02], "O85": [7.04, 11.07, 1.62], "O86": [5.16, 3.82, 3.39], "O89": [10.2, 10.83, 1.91], "O91": [1.7, 3.78, 6.97], "O94": [8.37, 6.73, 3.38], "O98": [7.74, 7.9, 5.51], "O99": [4.47, 7.18, 9.28], "O100": [9.23, 8.39, 1.08], "O107": [9.87, 2.02, 9.0], "O110": [3.99, 4.28, 1.07], "Cl112": [10.14, 5.82, 0.55]}}]}